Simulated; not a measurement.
{"material": "Fm-3m NiSi₂(111) on Pm-3m ScAl₃(111)", "family": "joints between two conductors", "design": {"substrate": "ScAl3", "film": "NiSi2", "fit": 1}, "method": "One abrupt interface between two stoichiometric slabs in vacuum, at 0 K, with the film strained to the substrate. Indices are on the axes of each space group's standard setting. Each crystal was relaxed beforehand in r²SCAN+rVV10 in VASP. The learned potential PET-MAD ranked its faces and endings, and with D3 chose the arrangement, and but for magnetic metals and some other magnets set the film's thinning and inner displacements and each slab's far face, which DFT holds as they are. r²SCAN+rVV10 in our DFT code (PAW, 480 eV, dipole correction) relaxed up to 6 Å on each side of the interface, and the same atoms of each slab alone, for up to three pairs of endings. The values are those of the pair with the highest work of separation less the cost of its two cuts, which is the potential's less what the bare slabs gain in DFT.", "check_against_measurements": {"summary": "The works were compared with published values for 30 pairs. The 6 pairs of solid elements, whose values rest on estimated surface energies, were 0.27 J/m² off (root mean square), but the 24 of a metal on a carbide, nitride or boride, mostly measured as liquid drops and then raised by 28% (the median by which the solid metals' calculated surface energies exceed their liquids' measured surface tensions), were 1.3 J/m² too high on average, and their differences hardly beat predicting none (1.15 against 1.26 J/m²). The work functions of 41 faces, nearly all of elements, were 0.31 eV off, and 0.11 eV too low on average. Works between other compounds, and the distance, are unchecked. About a fifth of the library was added after this comparison: most of its magnets, ordered alloys and semimetals, every crystal of over 24 atoms, and those with Pr, Nd or a noble gas.", "properties": {"work of separation": {"bar": "missed, with an error in a change of 1.18 J/m², against a bar of 0.45 and 1.44 for predicting no change", "least_change_taken_as_resolved": "1.45 J/m²"}, "contact potential": {"bar": "missed, with an error in a change of 0.41 eV, against a bar of 0.30 and 0.82 for predicting no change", "least_change_taken_as_resolved": "0.45 eV"}}}, "warnings": ["Nothing tests how far the two crystals would react in time, or whether this interface could be grown. Other faces, endings or oxygen contents can give very different values."], "substrate": {"formula": "ScAl3", "space_group": "Pm-3m", "lattice_lengths_A": [4.079, 4.079, 4.079], "face": "(111)", "cells_in_the_ending": 1, "outer_planes_before_relaxing": "ScAl₃, ScAl₃ at 2.4 Å", "on_the_relaxed_bare_face": "each element's outermost atom lies at a depth of 0.0 Å for Al and 0.2 Å for Sc", "bare_work_function_eV": 4.38}, "film": {"formula": "NiSi2", "space_group": "Fm-3m", "lattice_lengths_A": [5.375, 5.375, 5.375], "face": "(111)", "cells_in_the_ending": 1, "outer_planes_before_relaxing": "Si, Ni at 0.8 Å, Si at 1.6 Å", "on_the_relaxed_bare_face": "each element's outermost atom lies at a depth of 0.0 Å for Si and 0.7 Å for Ni", "note": "The lattice lengths are the unstrained crystal's, and the bare levels the strained film's.", "bare_work_function_eV": 4.62}, "fit": "7 cells of NiSi₂(111) on 3 of ScAl₃(111), with [12-3] along [1-21], in 86.5 Å² and 144 atoms; the film is strained by −0.6% and −0.6% in the plane and +0.6% along its normal", "values": {"work_of_separation_J_per_m2": 2.18, "shortest_distance_across_A": 2.48, "contact_potential_eV": 0.24}, "standard_errors": {}, "definitions": {"work_of_separation_J_per_m2": "The energy to part the interface into two relaxed slabs, with the film still strained.", "shortest_distance_across_A": "The shortest distance between an atom of the substrate and one of the film.", "contact_potential_eV": "The film's work function less the substrate's, on the bare faces that join."}, "search": ["the learned potential PET-MAD, with D3's dispersion, relaxed 32 placings, and has a work of separation of 2.43 J/m² for this one", "ScAl₃ ends, before relaxing and in one cell of its face, in ScAl₃, ScAl₃ at 2.4 Å", "NiSi₂ ends, before relaxing and in one cell of its face, in Si, Ni at 0.8 Å, Si at 1.6 Å"], "other_endings": [], "bonding": "shortest distance across 2.48 Å (Si–Al, the film's atom first); contacts within 1.17 times their covalent radii and 0.7 Å of both atoms' shortest: Si–Al 6.9 per nm² at 2.48–2.55 Å, Si–Sc 9.3 per nm² at 2.56–3.28 Å, Ni–Sc 4.6 per nm² at 2.97–3.34 Å", "structure": {"cell_A": [[0.0, 9.993, 0.0], [-8.654, -4.996, 0.0], [0.0, 0.0, 35.84]], "symbols": "Sc Al Al Al Sc Al Al Al Sc Al Al Al Sc Al Al Al Sc Al Al Al Sc Al Al Al Sc Al Al Al Sc Al Al Al Sc Al Al Al Sc Al Al Al Sc Al Al Al Sc Al Al Al Sc Al Al Al Sc Al Al Al Sc Al Al Al Si Ni Si Si Ni Si Si Ni Si Si Ni Si Si Ni Si Si Ni Si Si Ni Si Si Ni Si Si Ni Si Si Ni Si Si Ni Si Si Ni Si Si Ni Si Si Ni Si Si Ni Si Si Ni Si Si Ni Si Si Ni Si Si Ni Si Si Ni Si Si Ni Si Si Ni Si Si Ni Si Si Ni Si Si Ni Si Si Ni Si Si Ni Si Si Ni Si", "substrate_atoms": 60, "positions_from_the_learned_potential_A": [[-5.77, 3.33, 6.78], [-1.46, 0.85, 6.7], [-2.89, 3.31, 6.7], [-4.31, 0.85, 6.69], [-5.77, 0.0, 9.16], [-4.32, 2.49, 9.1], [-2.89, 0.01, 9.1], [-7.22, 2.49, 9.1], [-2.88, 1.67, 11.48], [-7.21, 4.16, 11.48], [-5.77, 1.67, 11.48], [-4.33, 4.16, 11.48], [-5.77, 3.35, 13.82], [-1.45, 0.83, 13.86], [-2.89, 3.29, 13.74], [-4.36, 0.81, 13.92], [-5.78, -0.01, 16.58], [-4.22, 2.48, 16.1], [-2.89, 0.05, 16.29], [-7.27, 2.47, 16.29], [-0.0, 3.33, 6.78], [-4.35, 5.84, 6.7], [-5.77, -1.69, 6.7], [-7.2, -4.15, 6.69], [-0.0, 0.0, 9.16], [-7.2, -2.5, 9.1], [-5.77, 5.01, 9.1], [-1.46, 2.49, 9.1], [-5.77, 6.66, 11.48], [-1.44, 4.16, 11.48], [-0.0, 1.67, 11.48], [-7.21, -0.83, 11.48], [-0.02, 3.31, 13.82], [-4.35, 5.85, 13.74], [-5.78, -1.63, 13.92], [-7.21, -4.16, 13.86], [-0.0, -0.0, 16.27], [-7.16, -2.53, 16.29], [-5.69, 4.93, 16.23], [-1.43, 2.59, 16.21], [-2.89, -1.66, 6.78], [-7.23, 0.85, 6.7], [-0.0, 8.3, 6.7], [-1.43, 5.84, 6.69], [-2.89, 5.0, 9.16], [-1.43, 7.49, 9.1], [-0.0, 5.01, 9.1], [-4.34, -2.5, 9.1], [0.0, 6.66, 11.48], [-4.33, -0.83, 11.48], [-2.88, 6.66, 11.48], [-1.44, 9.16, 11.48], [-2.86, 8.32, 13.82], [-7.17, 0.82, 13.92], [-8.65, 3.33, 13.86], [-1.41, 5.84, 13.74], [-2.88, 5.0, 15.9], [-1.54, 7.46, 16.22], [-0.04, 5.09, 16.1], [-4.39, 7.41, 16.1], [-0.83, 5.7, 29.15], [-2.48, 7.13, 28.38], [-2.89, 4.99, 27.65], [-2.48, 7.13, 26.09], [-2.89, 4.99, 25.28], [-0.83, 5.7, 24.52], [-2.89, 4.99, 22.96], [-0.83, 5.7, 22.17], [-2.47, 7.14, 21.41], [-0.82, 5.68, 19.82], [-2.42, 7.16, 19.11], [-2.9, 5.0, 18.47], [-3.3, 2.85, 29.15], [-4.95, 4.28, 28.38], [-5.36, 2.13, 27.65], [-4.95, 4.28, 26.09], [-5.36, 2.13, 25.28], [-3.3, 2.85, 24.52], [-5.36, 2.13, 22.97], [-3.31, 2.85, 22.17], [-4.96, 4.28, 21.41], [-3.34, 2.86, 19.82], [-5.02, 4.33, 19.11], [-5.37, 2.19, 18.34], [-8.25, -2.86, 29.15], [-1.24, 3.56, 28.38], [-1.65, 1.42, 27.65], [-1.24, 3.56, 26.09], [-1.65, 1.42, 25.28], [-8.25, -2.86, 24.52], [-1.66, 1.43, 22.97], [-8.25, -2.85, 22.22], [-1.24, 3.55, 21.41], [-8.26, -2.85, 19.88], [-1.26, 3.5, 19.11], [-1.62, 1.3, 18.33], [-5.77, -0.01, 29.15], [-7.42, 1.42, 28.38], [-7.83, -0.72, 27.65], [-7.42, 1.42, 26.09], [-7.83, -0.72, 25.28], [-5.77, -0.01, 24.52], [-7.84, -0.71, 22.97], [-5.78, -0.01, 22.2], [-7.42, 1.42, 21.42], [-5.78, -0.0, 19.84], [-7.41, 1.43, 19.12], [-7.88, -0.74, 18.34], [-2.07, -0.72, 29.15], [-3.71, 0.71, 28.38], [-4.13, -1.43, 27.65], [-3.71, 0.71, 26.09], [-4.13, -1.44, 25.28], [-2.06, -0.72, 24.52], [-4.13, -1.44, 22.97], [-2.08, -0.72, 22.22], [-3.72, 0.7, 21.42], [-2.08, -0.72, 19.89], [-3.73, 0.7, 19.12], [-4.09, -1.45, 18.34], [-7.01, 3.56, 29.15], [-0.0, 9.99, 28.38], [-0.42, 7.84, 27.65], [-0.01, 9.99, 26.09], [-0.42, 7.84, 25.28], [-7.01, 3.56, 24.52], [-0.43, 7.84, 22.97], [-7.01, 3.55, 22.22], [-0.01, 9.99, 21.49], [-7.01, 3.57, 19.89], [-0.01, 0.0, 19.25], [-0.33, 7.95, 18.33], [-4.54, 6.42, 29.15], [-6.19, -2.15, 28.38], [-6.6, 5.7, 27.65], [-6.19, -2.15, 26.09], [-6.6, 5.7, 25.28], [-4.54, 6.42, 24.52], [-6.59, 5.7, 22.97], [-4.54, 6.42, 22.17], [-6.19, -2.14, 21.41], [-4.53, 6.45, 19.82], [-6.2, -2.12, 19.11], [-6.74, 5.74, 18.33]], "relaxed_positions_A": [[-5.77, 3.33, 6.78], [-1.46, 0.85, 6.7], [-2.89, 3.31, 6.7], [-4.31, 0.85, 6.69], [-5.77, 0.0, 9.16], [-4.32, 2.49, 9.1], [-2.89, 0.01, 9.1], [-7.22, 2.49, 9.1], [-2.88, 1.67, 11.48], [-7.21, 4.16, 11.48], [-5.77, 1.67, 11.48], [-4.33, 4.16, 11.48], [-5.76, 3.35, 13.85], [-1.45, 0.83, 13.87], [-2.89, 3.31, 13.74], [-4.36, 0.81, 13.92], [-5.77, -0.01, 16.58], [-4.23, 2.48, 16.11], [-2.88, 0.04, 16.32], [-7.26, 2.47, 16.32], [-0.0, 3.33, 6.78], [-4.35, 5.84, 6.7], [-5.77, -1.69, 6.7], [-7.2, -4.15, 6.69], [-0.0, 0.0, 9.16], [-7.2, -2.5, 9.1], [-5.77, 5.01, 9.1], [-1.46, 2.49, 9.1], [-5.77, 6.66, 11.48], [-1.44, 4.16, 11.48], [0.0, 1.67, 11.48], [-7.21, -0.83, 11.48], [-0.02, 3.32, 13.85], [-4.34, 5.84, 13.74], [-5.77, -1.63, 13.92], [-7.21, -4.16, 13.87], [0.0, 0.0, 16.31], [-7.17, -2.52, 16.32], [-5.69, 4.9, 16.25], [-1.42, 2.59, 16.22], [-2.89, -1.66, 6.78], [-7.23, 0.85, 6.7], [-0.0, 8.3, 6.7], [-1.43, 5.84, 6.69], [-2.89, 5.0, 9.16], [-1.43, 7.49, 9.1], [-0.0, 5.01, 9.1], [-4.34, -2.5, 9.1], [0.0, 6.66, 11.48], [-4.33, -0.83, 11.48], [-2.88, 6.66, 11.48], [-1.44, 9.16, 11.48], [-2.86, 8.31, 13.85], [-7.18, 0.82, 13.93], [-8.65, 3.34, 13.86], [-1.42, 5.83, 13.74], [-2.88, 4.99, 15.94], [-1.51, 7.47, 16.21], [-0.04, 5.07, 16.12], [-4.37, 7.41, 16.12], [-0.84, 5.73, 29.19], [-2.49, 7.15, 28.42], [-2.9, 5.01, 27.69], [-2.49, 7.15, 26.13], [-2.9, 5.01, 25.33], [-0.84, 5.72, 24.56], [-2.9, 5.0, 23.0], [-0.84, 5.71, 22.21], [-2.48, 7.14, 21.43], [-0.82, 5.7, 19.85], [-2.44, 7.16, 19.14], [-2.91, 4.99, 18.5], [-3.31, 2.87, 29.19], [-4.96, 4.3, 28.42], [-5.37, 2.16, 27.69], [-4.96, 4.3, 26.13], [-5.37, 2.16, 25.33], [-3.31, 2.87, 24.56], [-5.37, 2.14, 23.01], [-3.32, 2.85, 22.21], [-4.97, 4.28, 21.43], [-3.33, 2.84, 19.84], [-5.01, 4.3, 19.15], [-5.36, 2.18, 18.37], [-8.26, -2.84, 29.19], [-1.25, 3.58, 28.42], [-1.66, 1.44, 27.69], [-1.25, 3.58, 26.13], [-1.66, 1.44, 25.33], [-8.25, -2.84, 24.56], [-1.67, 1.44, 23.01], [-8.25, -2.84, 22.26], [-1.25, 3.56, 21.43], [-8.25, -2.85, 19.92], [-1.25, 3.52, 19.14], [-1.6, 1.32, 18.36], [-5.78, 0.02, 29.19], [-7.43, 1.44, 28.42], [-7.84, -0.7, 27.69], [-7.43, 1.44, 26.13], [-7.84, -0.7, 25.33], [-5.78, 0.01, 24.56], [-7.84, -0.7, 23.01], [-5.79, 0.0, 22.22], [-7.43, 1.43, 21.42], [-5.78, -0.0, 19.86], [-7.4, 1.42, 19.12], [-7.87, -0.73, 18.38], [-2.07, -0.7, 29.19], [-3.72, 0.73, 28.42], [-4.13, -1.41, 27.69], [-3.72, 0.73, 26.13], [-4.13, -1.41, 25.33], [-2.07, -0.7, 24.56], [-4.15, -1.43, 23.01], [-2.09, -0.71, 22.26], [-3.72, 0.71, 21.41], [-2.08, -0.72, 19.92], [-3.73, 0.69, 19.11], [-4.1, -1.45, 18.38], [-7.02, 3.58, 29.19], [-0.01, 10.01, 28.42], [-0.42, 7.87, 27.69], [-0.01, 10.01, 26.13], [-0.43, 7.87, 25.33], [-7.02, 3.58, 24.56], [-0.44, 7.85, 23.02], [-7.02, 3.55, 22.27], [-0.02, 9.99, 21.52], [-7.02, 3.56, 19.93], [-0.01, -0.01, 19.28], [-0.35, 7.94, 18.36], [-4.55, 6.44, 29.19], [-6.19, -2.13, 28.42], [-6.61, 5.73, 27.69], [-6.19, -2.13, 26.13], [-6.61, 5.72, 25.33], [-4.55, 6.44, 24.56], [-6.6, 5.71, 23.01], [-4.55, 6.43, 22.21], [-6.2, -2.14, 21.42], [-4.55, 6.44, 19.84], [-6.21, -2.12, 19.12], [-6.72, 5.72, 18.36]], "largest_force_eV_per_A": 0.011}, "run_times": ["structure search with the learned potential PET-MAD and D3 (144 atoms): 240 s on 16 vCPUs (AMD EPYC).", "r²SCAN+rVV10 relaxation of a slab in our DFT code, 3 runs (60 to 144 atoms): 50 to 136 s each on 16 vCPUs (AMD EPYC, Intel Xeon).", "r²SCAN+rVV10 single point of a slab in our DFT code, 3 runs (60 to 144 atoms): 23 to 194 s each on 16 vCPUs (AMD EPYC)."]}